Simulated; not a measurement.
{"material": "amorphous Al₀.₆Be₀.₄O₁.₃ on 4H-SiC", "family": "amorphous insulators on GaN and silicon carbide", "design": {"channel": "4H-SiC", "host": "Al", "guest": "Be", "share": 0.4, "nitrogen": 0}, "what": "one periodic stack of amorphous Al₀.₆Be₀.₄O₁.₃ and 4H-SiC(0001), with two interfaces", "formula": "Al32Be21C120H24O81Si120", "method": "Quenched from the melt with the learned potential PET-MAD, and partly relaxed in r²SCAN with the channel's inner planes held. The barriers use this stack's line-up, HSE06 edges for the channel, and dielectric-dependent PBE0 edges for the vibrating glass. The channel is two mirrored halves, whose backs are capped with hydrogen and face each other across a gap.", "check_against_measurements": {"summary": "Barriers for holes were compared with 18 photoemission values from three groups, mostly of simple oxides on GaN. A change of insulator within one group's values was 0.63 eV off, against 1.03 eV for predicting no change, but among the metal oxides alone it was hardly better than predicting no change. Barriers for electrons failed the same check (1.6 eV off, no better than no change), and oxynitrides, the interface's own dipole and the other properties are unchecked.", "properties": {"barrier for holes": {"bar": "missed, with an error in a change of 0.63 eV, where 0.5 was allowed and predicting no change gives 1.03", "least_change_taken_as_resolved": "0.65 eV"}}, "failed": {"barrier for electrons": "an error in a change of 1.63 eV, against a bar of 0.50 and 1.60 for predicting no change"}}, "known_limit": "Against 12 measured cases on GaN and SiC, ten of this method's conduction edges were within about 0.8 eV, as often high as low. MgO's was about 3 eV too low, and that of an oxide of Al and Ti 1.5 eV too high. So a change in the barrier for electrons between insulators was no better than predicting none.", "caveats": ["By our own rule, a cell is partly crystallised if its cations' strongest Bragg peak is over half a perfect crystal's. Glassy ones have 0.15 to 0.4 of it, and some lie between.", "The hybrid's gaps of these glasses can miss those of real films by about 2 eV either way. Silica's is 9.9 eV against a measured 8.9 (Afanas'ev and Stesmans, 2000), and MgO's barriers on GaN are 2.3 eV for holes and 0.1 for electrons, against a measured 1.2 and 2.8 (Supardan and colleagues, 2019)."], "against_photoemission": "This very pair wasn't compared. In the check's Al₂O₃ on 4H-SiC, the insulator's conduction edge over the channel's valence edge is 0.82 eV below one group's measured value, and the barrier for holes is 0.71 eV above one group's measured value. This design may miss by another amount.", "quench_ps": 14.1, "partly_crystallised": false, "strongest_bragg_peak_of_the_cations": 0.197, "barriers_ev": {"electrons": 0.901, "holes": 3.609}, "r2scan_gap_at_one_k_point_ev": 2.233, "largest_force_left_ev_angstrom": 0.083, "structure_from_learned_potential": {"lattice_angstrom": [[9.228, 5.328, 0.0], [-9.228, 5.328, 0.0], [0.0, 0.0, 44.645]], "sites_fractional": [["Si", 0.0025, 0.5015, 0.6126], ["Si", 0.1641, 0.8293, 0.6151], ["Si", 0.9948, 0.9943, 0.6136], ["Si", 0.1633, 0.3318, 0.6145], ["Si", 0.3336, 0.6632, 0.6139], ["Si", 0.3327, 0.1677, 0.6154], ["Si", 0.4961, 0.4968, 0.6118], ["Si", 0.6625, 0.8285, 0.6131], ["Si", 0.4996, 0.999, 0.6138], ["Si", 0.6614, 0.3305, 0.6129], ["Si", 0.8348, 0.6641, 0.6139], ["Si", 0.8304, 0.1702, 0.6133], ["C", 0.169, 0.6669, 0.5993], ["C", 0.3317, 0.9994, 0.6016], ["C", 0.1638, 0.1638, 0.6014], ["C", 0.3298, 0.4963, 0.599], ["C", 0.4985, 0.8322, 0.5999], ["C", 0.4968, 0.3312, 0.5992], ["C", 0.6667, 0.6642, 0.5996], ["C", 0.8295, 0.9994, 0.6005], ["C", 0.6633, 0.1656, 0.5989], ["C", 0.8317, 0.4965, 0.6], ["C", 0.9988, 0.8314, 0.5994], ["C", 0.9989, 0.3328, 0.5995], ["Si", 0.1674, 0.6669, 0.5574], ["Si", 0.3328, 0.9999, 0.5582], ["Si", 0.1664, 0.1662, 0.558], ["Si", 0.3321, 0.4992, 0.5572], ["Si", 0.4995, 0.8332, 0.5574], ["Si", 0.4992, 0.3326, 0.5571], ["Si", 0.6671, 0.6664, 0.5573], ["Si", 0.8325, 0.9999, 0.5576], ["Si", 0.6661, 0.1665, 0.557], ["Si", 0.833, 0.4994, 0.5574], ["Si", 0.9999, 0.833, 0.5575], ["Si", 0.0, 0.3334, 0.5573], ["C", 0.1667, 0.5, 0.5434], ["C", 0.3333, 0.8333, 0.5434], ["C", 0.1667, 1.0, 0.5434], ["C", 0.3333, 0.3333, 0.5434], ["C", 0.5, 0.6667, 0.5434], ["C", 0.5, 0.1667, 0.5434], ["C", 0.6667, 0.5, 0.5434], ["C", 0.8333, 0.8333, 0.5434], ["C", 0.6667, 1.0, 0.5434], ["C", 0.8333, 0.3333, 0.5434], ["C", 0.0, 0.6667, 0.5434], ["C", 0.0, 0.1667, 0.5434], ["Si", 0.1667, 0.5, 0.501], ["Si", 0.3333, 0.8333, 0.501], ["Si", 0.1667, 1.0, 0.501], ["Si", 0.3333, 0.3333, 0.501], ["Si", 0.5, 0.6667, 0.501], ["Si", 0.5, 0.1667, 0.501], ["Si", 0.6667, 0.5, 0.501], ["Si", 0.8333, 0.8333, 0.501], ["Si", 0.6667, 1.0, 0.501], ["Si", 0.8333, 0.3333, 0.501], ["Si", 0.0, 0.6667, 0.501], ["Si", 0.0, 0.1667, 0.501], ["C", 0.1667, 0.6667, 0.4869], ["C", 0.3333, 0.0, 0.4869], ["C", 0.1667, 0.1667, 0.4869], ["C", 0.3333, 0.5, 0.4869], ["C", 0.5, 0.8333, 0.4869], ["C", 0.5, 0.3333, 0.4869], ["C", 0.6667, 0.6667, 0.4869], ["C", 0.8333, 0.0, 0.4869], ["C", 0.6667, 0.1667, 0.4869], ["C", 0.8333, 0.5, 0.4869], ["C", 0.0, 0.8333, 0.4869], ["C", 0.0, 0.3333, 0.4869], ["Si", 0.1667, 0.6667, 0.4446], ["Si", 0.3333, 0.0, 0.4446], ["Si", 0.1667, 0.1667, 0.4446], ["Si", 0.3333, 0.5, 0.4446], ["Si", 0.5, 0.8333, 0.4446], ["Si", 0.5, 0.3333, 0.4446], ["Si", 0.6667, 0.6667, 0.4446], ["Si", 0.8333, 0.0, 0.4446], ["Si", 0.6667, 0.1667, 0.4446], ["Si", 0.8333, 0.5, 0.4446], ["Si", 0.0, 0.8333, 0.4446], ["Si", 0.0, 0.3333, 0.4446], ["C", 1.0, 0.5, 0.4307], ["C", 0.1667, 0.8333, 0.4307], ["C", 0.0, 0.0, 0.4307], ["C", 0.1667, 0.3333, 0.4307], ["C", 0.3333, 0.6667, 0.4307], ["C", 0.3333, 0.1667, 0.4307], ["C", 0.5, 0.5, 0.4307], ["C", 0.6667, 0.8333, 0.4307], ["C", 0.5, 1.0, 0.4307], ["C", 0.6667, 0.3333, 0.4307], ["C", 0.8333, 0.6667, 0.4307], ["C", 0.8333, 0.1667, 0.4307], ["Si", 1.0, 0.5, 0.3882], ["Si", 0.1667, 0.8333, 0.3882], ["Si", 0.0, 0.0, 0.3882], ["Si", 0.1667, 0.3333, 0.3882], ["Si", 0.3333, 0.6667, 0.3882], ["Si", 0.3333, 0.1667, 0.3882], ["Si", 0.5, 0.5, 0.3882], ["Si", 0.6667, 0.8333, 0.3882], ["Si", 0.5, 1.0, 0.3882], ["Si", 0.6667, 0.3333, 0.3882], ["Si", 0.8333, 0.6667, 0.3882], ["Si", 0.8333, 0.1667, 0.3882], ["C", 0.1667, 0.6667, 0.3741], ["C", 0.3333, 0.0, 0.3741], ["C", 0.1667, 0.1667, 0.3741], ["C", 0.3333, 0.5, 0.3741], ["C", 0.5, 0.8333, 0.3741], ["C", 0.5, 0.3333, 0.3741], ["C", 0.6667, 0.6667, 0.3741], ["C", 0.8333, 0.0, 0.3741], ["C", 0.6667, 0.1667, 0.3741], ["C", 0.8333, 0.5, 0.3741], ["C", 0.0, 0.8333, 0.3741], ["C", 0.0, 0.3333, 0.3741], ["H", 0.1667, 0.6667, 0.3501], ["H", 0.3333, 0.0, 0.3501], ["H", 0.1667, 0.1667, 0.3501], ["H", 0.3333, 0.5, 0.3501], ["H", 0.5, 0.8333, 0.3501], ["H", 0.5, 0.3333, 0.3501], ["H", 0.6667, 0.6667, 0.3501], ["H", 0.8333, 0.0, 0.3501], ["H", 0.6667, 0.1667, 0.3501], ["H", 0.8333, 0.5, 0.3501], ["H", 0.0, 0.8333, 0.3501], ["H", 0.0, 0.3333, 0.3501], ["Si", 0.0018, 0.5002, 0.0025], ["Si", 0.1664, 0.836, 0.9991], ["Si", 0.0034, 0.0072, 0.0022], ["Si", 0.1691, 0.3344, 0.9994], ["Si", 0.3312, 0.6695, 0.998], ["Si", 0.3435, 0.1759, 0.9961], ["Si", 0.5022, 0.509, 0.0001], ["Si", 0.6723, 0.8419, 0.0007], ["Si", 0.503, 0.0046, 0.9986], ["Si", 0.6702, 0.3378, 0.9986], ["Si", 0.8352, 0.677, 0.9991], ["Si", 0.8372, 0.1704, 0.0022], ["C", 0.1677, 0.6704, 0.0147], ["C", 0.3358, 0.0048, 0.0118], ["C", 0.1745, 0.1707, 0.0135], ["C", 0.3329, 0.5038, 0.0132], ["C", 0.5011, 0.836, 0.0127], ["C", 0.5043, 0.34, 0.013], ["C", 0.6701, 0.6741, 0.0144], ["C", 0.8361, 0.0046, 0.0161], ["C", 0.6691, 0.1708, 0.0139], ["C", 0.8348, 0.5066, 0.0128], ["C", 0.0017, 0.8381, 0.0138], ["C", 0.0027, 0.3345, 0.0152], ["Si", 0.1674, 0.6677, 0.0564], ["Si", 0.3338, 0.0012, 0.0552], ["Si", 0.1692, 0.1677, 0.056], ["Si", 0.3329, 0.5007, 0.0558], ["Si", 0.4998, 0.8335, 0.0557], ["Si", 0.5003, 0.334, 0.0556], ["Si", 0.6673, 0.6679, 0.0565], ["Si", 0.8334, 0.0005, 0.0574], ["Si", 0.6666, 0.1673, 0.0562], ["Si", 0.8329, 0.5013, 0.0559], ["Si", 0.0002, 0.8336, 0.0563], ["Si", 0.0007, 0.3333, 0.057], ["C", 0.1667, 0.5, 0.0704], ["C", 0.3333, 0.8333, 0.0704], ["C", 0.1667, 1.0, 0.0704], ["C", 0.3333, 0.3333, 0.0704], ["C", 0.5, 0.6667, 0.0704], ["C", 0.5, 0.1667, 0.0704], ["C", 0.6667, 0.5, 0.0704], ["C", 0.8333, 0.8333, 0.0704], ["C", 0.6667, 1.0, 0.0704], ["C", 0.8333, 0.3333, 0.0704], ["C", 0.0, 0.6667, 0.0704], ["C", 0.0, 0.1667, 0.0704], ["Si", 0.1667, 0.5, 0.1128], ["Si", 0.3333, 0.8333, 0.1128], ["Si", 0.1667, 1.0, 0.1128], ["Si", 0.3333, 0.3333, 0.1128], ["Si", 0.5, 0.6667, 0.1128], ["Si", 0.5, 0.1667, 0.1128], ["Si", 0.6667, 0.5, 0.1128], ["Si", 0.8333, 0.8333, 0.1128], ["Si", 0.6667, 1.0, 0.1128], ["Si", 0.8333, 0.3333, 0.1128], ["Si", 0.0, 0.6667, 0.1128], ["Si", 0.0, 0.1667, 0.1128], ["C", 0.1667, 0.6667, 0.1269], ["C", 0.3333, 0.0, 0.1269], ["C", 0.1667, 0.1667, 0.1269], ["C", 0.3333, 0.5, 0.1269], ["C", 0.5, 0.8333, 0.1269], ["C", 0.5, 0.3333, 0.1269], ["C", 0.6667, 0.6667, 0.1269], ["C", 0.8333, 0.0, 0.1269], ["C", 0.6667, 0.1667, 0.1269], ["C", 0.8333, 0.5, 0.1269], ["C", 0.0, 0.8333, 0.1269], ["C", 0.0, 0.3333, 0.1269], ["Si", 0.1667, 0.6667, 0.1692], ["Si", 0.3333, 0.0, 0.1692], ["Si", 0.1667, 0.1667, 0.1692], ["Si", 0.3333, 0.5, 0.1692], ["Si", 0.5, 0.8333, 0.1692], ["Si", 0.5, 0.3333, 0.1692], ["Si", 0.6667, 0.6667, 0.1692], ["Si", 0.8333, 0.0, 0.1692], ["Si", 0.6667, 0.1667, 0.1692], ["Si", 0.8333, 0.5, 0.1692], ["Si", 0.0, 0.8333, 0.1692], ["Si", 0.0, 0.3333, 0.1692], ["C", 1.0, 0.5, 0.1832], ["C", 0.1667, 0.8333, 0.1832], ["C", 0.0, 0.0, 0.1832], ["C", 0.1667, 0.3333, 0.1832], ["C", 0.3333, 0.6667, 0.1832], ["C", 0.3333, 0.1667, 0.1832], ["C", 0.5, 0.5, 0.1832], ["C", 0.6667, 0.8333, 0.1832], ["C", 0.5, 1.0, 0.1832], ["C", 0.6667, 0.3333, 0.1832], ["C", 0.8333, 0.6667, 0.1832], ["C", 0.8333, 0.1667, 0.1832], ["Si", 1.0, 0.5, 0.2256], ["Si", 0.1667, 0.8333, 0.2256], ["Si", 0.0, 0.0, 0.2256], ["Si", 0.1667, 0.3333, 0.2256], ["Si", 0.3333, 0.6667, 0.2256], ["Si", 0.3333, 0.1667, 0.2256], ["Si", 0.5, 0.5, 0.2256], ["Si", 0.6667, 0.8333, 0.2256], ["Si", 0.5, 1.0, 0.2256], ["Si", 0.6667, 0.3333, 0.2256], ["Si", 0.8333, 0.6667, 0.2256], ["Si", 0.8333, 0.1667, 0.2256], ["C", 0.1667, 0.6667, 0.2397], ["C", 0.3333, 0.0, 0.2397], ["C", 0.1667, 0.1667, 0.2397], ["C", 0.3333, 0.5, 0.2397], ["C", 0.5, 0.8333, 0.2397], ["C", 0.5, 0.3333, 0.2397], ["C", 0.6667, 0.6667, 0.2397], ["C", 0.8333, 0.0, 0.2397], ["C", 0.6667, 0.1667, 0.2397], ["C", 0.8333, 0.5, 0.2397], ["C", 0.0, 0.8333, 0.2397], ["C", 0.0, 0.3333, 0.2397], ["H", 0.1667, 0.6667, 0.2637], ["H", 0.3333, 0.0, 0.2637], ["H", 0.1667, 0.1667, 0.2637], ["H", 0.3333, 0.5, 0.2637], ["H", 0.5, 0.8333, 0.2637], ["H", 0.5, 0.3333, 0.2637], ["H", 0.6667, 0.6667, 0.2637], ["H", 0.8333, 0.0, 0.2637], ["H", 0.6667, 0.1667, 0.2637], ["H", 0.8333, 0.5, 0.2637], ["H", 0.0, 0.8333, 0.2637], ["H", 0.0, 0.3333, 0.2637], ["O", 0.4922, 0.6563, 0.7986], ["Al", 0.0929, 0.404, 0.7297], ["O", 0.7774, 0.4484, 0.8573], ["O", 0.1982, 0.333, 0.7403], ["O", 0.7227, 0.3798, 0.7392], ["O", 0.372, 0.1931, 0.9596], ["Be", 0.5156, 0.7997, 0.7875], ["Al", 0.1826, 0.8654, 0.8768], ["Al", 0.7307, 0.3001, 0.834], ["O", 0.9753, 0.3241, 0.6979], ["Al", 0.4872, 0.9242, 0.7503], ["Al", 0.6269, 0.43, 0.8811], ["Be", 0.2498, 0.0928, 0.7832], ["O", 0.6379, 0.3105, 0.6502], ["O", 0.5636, 0.4387, 0.7986], ["Al", 0.087, 0.9728, 0.734], ["Al", 0.6749, 0.017, 0.9471], ["Be", 0.9762, 0.4291, 0.9341], ["O", 0.4608, 0.3787, 0.8605], ["Be", 0.4021, 0.1307, 0.728], ["Al", 0.8568, 0.6426, 0.8498], ["Al", 0.6238, 0.614, 0.7154], ["Al", 0.8324, 0.024, 0.7669], ["O", 0.1286, 0.0657, 0.6988], ["O", 0.3968, 0.2747, 0.7059], ["Be", 0.67, 0.1846, 0.6611], ["Al", 0.1523, 0.6666, 0.9483], ["O", 0.3524, 0.6527, 0.6501], ["O", 0.3866, 0.8378, 0.7824], ["O", 0.745, 0.8918, 0.8597], ["O", 0.6956, 0.8702, 0.9632], ["O", 0.5963, 0.4556, 0.9185], ["O", 0.674, 0.3342, 0.962], ["O", 0.256, 0.7627, 0.8916], ["Be", 0.6711, 0.738, 0.8812], ["O", 0.209, 0.5557, 0.7039], ["O", 0.6026, 0.5648, 0.7526], ["Al", 0.9982, 0.7808, 0.7849], ["O", 0.3479, 0.1926, 0.6522], ["Al", 0.0056, 0.1818, 0.9435], ["O", 0.8404, 0.1586, 0.9646], ["O", 0.7906, 0.178, 0.8458], ["O", 0.334, 0.7242, 0.8339], ["O", 0.7251, 0.0382, 0.9109], ["Al", 0.4487, 0.0921, 0.8706], ["Al", 0.4805, 0.9844, 0.6895], ["O", 0.0329, 0.503, 0.7523], ["Be", 0.0886, 0.3626, 0.8923], ["Al", 0.258, 0.8145, 0.8116], ["O", 0.5516, 0.2293, 0.8976], ["Be", 0.0238, 0.085, 0.6793], ["O", 0.0892, 0.8142, 0.7446], ["Al", 0.1087, 0.4509, 0.6725], ["O", 0.0664, 0.0212, 0.8508], ["O", 0.0104, 0.4953, 0.9661], ["Be", 0.54, 0.5587, 0.7833], ["O", 0.0201, 0.5201, 0.6494], ["O", 0.9724, 0.9799, 0.6503], ["O", 0.1486, 0.8156, 0.9627], ["O", 0.5171, 0.964, 0.8696], ["O", 0.6342, 0.9033, 0.7655], ["Be", 0.3729, 0.6118, 0.8217], ["Al", 0.8047, 0.8772, 0.674], ["O", 0.5231, 0.0167, 0.6508], ["O", 0.0135, 0.3646, 0.8131], ["O", 0.2829, 0.9455, 0.8428], ["O", 0.672, 0.1416, 0.6961], ["O", 0.165, 0.9362, 0.7968], ["Al", 0.7075, 0.0295, 0.8732], ["O", 0.8557, 0.6634, 0.65], ["O", 0.4636, 0.6478, 0.879], ["O", 0.9472, 0.9559, 0.7571], ["Al", 0.9757, 0.4825, 0.7905], ["Be", 0.2815, 0.2654, 0.7302], ["O", 0.7039, 0.6234, 0.8677], ["Be", 0.4857, 0.6369, 0.6629], ["O", 0.3094, 0.6718, 0.9617], ["Al", 0.9797, 0.6261, 0.7348], ["O", 0.2618, 0.0457, 0.8905], ["Al", 0.1331, 0.1098, 0.8874], ["O", 0.1529, 0.314, 0.9635], ["Al", 0.8878, 0.9304, 0.8339], ["Al", 0.3999, 0.7713, 0.8714], ["O", 0.198, 0.3032, 0.886], ["Al", 0.8625, 0.8823, 0.9401], ["Be", 0.8477, 0.1755, 0.6861], ["O", 0.1502, 0.8097, 0.6508], ["O", 0.4403, 0.8404, 0.7144], ["Be", 0.1297, 0.4398, 0.8382], ["O", 0.3544, 0.0319, 0.6989], ["O", 0.1489, 0.3338, 0.651], ["O", 0.5241, 0.0135, 0.962], ["O", 0.8864, 0.771, 0.8192], ["O", 0.9927, 0.0452, 0.914], ["O", 0.651, 0.8041, 0.6502], ["O", 0.0375, 0.5741, 0.9175], ["Al", 0.7102, 0.2165, 0.735], ["O", 0.5199, 0.0997, 0.7454], ["O", 0.7853, 0.3855, 0.7985], ["Be", 0.8096, 0.621, 0.6849], ["O", 0.7266, 0.7596, 0.9151], ["Be", 0.903, 0.1996, 0.8202], ["O", 0.989, 0.3073, 0.9186], ["O", 0.8821, 0.0547, 0.8071], ["O", 0.0763, 0.6676, 0.8037], ["O", 0.2674, 0.1202, 0.7493], ["Be", 0.0177, 0.6695, 0.6642], ["Al", 0.6548, 0.6099, 0.9402], ["O", 0.4888, 0.6358, 0.6979], ["O", 0.7926, 0.7563, 0.7009], ["Be", 0.2865, 0.119, 0.6851], ["Be", 0.3698, 0.6724, 0.7053], ["O", 0.8688, 0.6208, 0.7665], ["O", 0.0212, 0.71, 0.8686], ["O", 0.4923, 0.4957, 0.6488], ["O", 0.6533, 0.4965, 0.6926], ["O", 0.9891, 0.0135, 0.9656], ["O", 0.8245, 0.7032, 0.9615], ["O", 0.8354, 0.1768, 0.7516], ["O", 0.953, 0.6242, 0.6967], ["O", 0.8708, 0.0457, 0.6913], ["Be", 0.0907, 0.6097, 0.8853], ["Al", 0.5294, 0.2773, 0.9366], ["Be", 0.1945, 0.0266, 0.8284], ["Al", 0.4586, 0.3083, 0.8248], ["O", 0.5114, 0.5349, 0.9644], ["Al", 0.6977, 0.4623, 0.7699], ["Al", 0.3546, 0.4569, 0.8692], ["O", 0.8142, 0.1886, 0.6494], ["O", 0.1032, 0.4796, 0.8696], ["Al", 0.5104, 0.3604, 0.6724], ["O", 0.2904, 0.1813, 0.8119], ["O", 0.5384, 0.2027, 0.8369], ["O", 0.2828, 0.4588, 0.8334]]}, "structure_after_r2scan": {"lattice_angstrom": [[9.228, 5.328, 0.0], [-9.228, 5.328, 0.0], [0.0, 0.0, 44.645]], "sites_fractional": [["Si", 0.002, 0.5001, 0.6127], ["Si", 0.1637, 0.8279, 0.6153], ["Si", 0.9949, 0.9931, 0.6136], ["Si", 0.163, 0.3307, 0.6145], ["Si", 0.3338, 0.6625, 0.6142], ["Si", 0.3322, 0.1662, 0.6154], ["Si", 0.496, 0.4955, 0.612], ["Si", 0.6624, 0.8273, 0.6132], ["Si", 0.4992, 0.9975, 0.6136], ["Si", 0.6614, 0.3291, 0.6131], ["Si", 0.8345, 0.6631, 0.6139], ["Si", 0.8305, 0.1684, 0.6133], ["C", 0.1688, 0.6657, 0.5995], ["C", 0.3313, 0.9981, 0.6017], ["C", 0.1636, 0.1628, 0.6015], ["C", 0.33, 0.4955, 0.5992], ["C", 0.4984, 0.8312, 0.6], ["C", 0.4968, 0.33, 0.5994], ["C", 0.6662, 0.663, 0.5997], ["C", 0.8297, 0.9983, 0.6007], ["C", 0.6635, 0.1644, 0.599], ["C", 0.8313, 0.4955, 0.6001], ["C", 0.9987, 0.8305, 0.5995], ["C", 0.9985, 0.3316, 0.5995], ["Si", 0.1676, 0.6668, 0.5575], ["Si", 0.3326, 0.9996, 0.5582], ["Si", 0.1663, 0.166, 0.5581], ["Si", 0.332, 0.499, 0.5573], ["Si", 0.4995, 0.8329, 0.5575], ["Si", 0.4992, 0.3325, 0.5572], ["Si", 0.667, 0.6662, 0.5573], ["Si", 0.8324, 0.9997, 0.5577], ["Si", 0.6661, 0.1664, 0.5571], ["Si", 0.8329, 0.4991, 0.5575], ["Si", 1.0, 0.8328, 0.5575], ["Si", 0.9999, 0.3333, 0.5573], ["C", 0.1667, 0.5, 0.5434], ["C", 0.3333, 0.8333, 0.5434], ["C", 0.1667, 1.0, 0.5434], ["C", 0.3333, 0.3333, 0.5434], ["C", 0.5, 0.6667, 0.5434], ["C", 0.5, 0.1667, 0.5434], ["C", 0.6667, 0.5, 0.5434], ["C", 0.8333, 0.8333, 0.5434], ["C", 0.6667, 1.0, 0.5434], ["C", 0.8333, 0.3333, 0.5434], ["C", 0.0, 0.6667, 0.5434], ["C", 0.0, 0.1667, 0.5434], ["Si", 0.1667, 0.5, 0.501], ["Si", 0.3333, 0.8333, 0.501], ["Si", 0.1667, 1.0, 0.501], ["Si", 0.3333, 0.3333, 0.501], ["Si", 0.5, 0.6667, 0.501], ["Si", 0.5, 0.1667, 0.501], ["Si", 0.6667, 0.5, 0.501], ["Si", 0.8333, 0.8333, 0.501], ["Si", 0.6667, 1.0, 0.501], ["Si", 0.8333, 0.3333, 0.501], ["Si", 0.0, 0.6667, 0.501], ["Si", 0.0, 0.1667, 0.501], ["C", 0.1667, 0.6667, 0.4869], ["C", 0.3333, 0.0, 0.4869], ["C", 0.1667, 0.1667, 0.4869], ["C", 0.3333, 0.5, 0.4869], ["C", 0.5, 0.8333, 0.4869], ["C", 0.5, 0.3333, 0.4869], ["C", 0.6667, 0.6667, 0.4869], ["C", 0.8333, 0.0, 0.4869], ["C", 0.6667, 0.1667, 0.4869], ["C", 0.8333, 0.5, 0.4869], ["C", 0.0, 0.8333, 0.4869], ["C", 0.0, 0.3333, 0.4869], ["Si", 0.1667, 0.6667, 0.4446], ["Si", 0.3333, 0.0, 0.4446], ["Si", 0.1667, 0.1667, 0.4446], ["Si", 0.3333, 0.5, 0.4446], ["Si", 0.5, 0.8333, 0.4446], ["Si", 0.5, 0.3333, 0.4446], ["Si", 0.6667, 0.6667, 0.4446], ["Si", 0.8333, 0.0, 0.4446], ["Si", 0.6667, 0.1667, 0.4446], ["Si", 0.8333, 0.5, 0.4446], ["Si", 0.0, 0.8333, 0.4446], ["Si", 0.0, 0.3333, 0.4446], ["C", 1.0, 0.5, 0.4307], ["C", 0.1667, 0.8333, 0.4307], ["C", 0.0, 0.0, 0.4307], ["C", 0.1667, 0.3333, 0.4307], ["C", 0.3333, 0.6667, 0.4307], ["C", 0.3333, 0.1667, 0.4307], ["C", 0.5, 0.5, 0.4307], ["C", 0.6667, 0.8333, 0.4307], ["C", 0.5, 1.0, 0.4307], ["C", 0.6667, 0.3333, 0.4307], ["C", 0.8333, 0.6667, 0.4307], ["C", 0.8333, 0.1667, 0.4307], ["Si", 1.0, 0.5, 0.3882], ["Si", 0.1667, 0.8333, 0.3882], ["Si", 0.0, 0.0, 0.3882], ["Si", 0.1667, 0.3333, 0.3882], ["Si", 0.3333, 0.6667, 0.3882], ["Si", 0.3333, 0.1667, 0.3882], ["Si", 0.5, 0.5, 0.3882], ["Si", 0.6667, 0.8333, 0.3882], ["Si", 0.5, 1.0, 0.3882], ["Si", 0.6667, 0.3333, 0.3882], ["Si", 0.8333, 0.6667, 0.3882], ["Si", 0.8333, 0.1667, 0.3882], ["C", 0.1667, 0.6667, 0.3741], ["C", 0.3333, 0.0, 0.3741], ["C", 0.1667, 0.1667, 0.3741], ["C", 0.3333, 0.5, 0.3741], ["C", 0.5, 0.8333, 0.3741], ["C", 0.5, 0.3333, 0.3741], ["C", 0.6667, 0.6667, 0.3741], ["C", 0.8333, 0.0, 0.3741], ["C", 0.6667, 0.1667, 0.3741], ["C", 0.8333, 0.5, 0.3741], ["C", 0.0, 0.8333, 0.3741], ["C", 0.0, 0.3333, 0.3741], ["H", 0.1667, 0.6667, 0.3501], ["H", 0.3333, 0.0, 0.3501], ["H", 0.1667, 0.1667, 0.3501], ["H", 0.3333, 0.5, 0.3501], ["H", 0.5, 0.8333, 0.3501], ["H", 0.5, 0.3333, 0.3501], ["H", 0.6667, 0.6667, 0.3501], ["H", 0.8333, 0.0, 0.3501], ["H", 0.6667, 0.1667, 0.3501], ["H", 0.8333, 0.5, 0.3501], ["H", 0.0, 0.8333, 0.3501], ["H", 0.0, 0.3333, 0.3501], ["Si", 0.0009, 0.4987, 0.0025], ["Si", 0.1656, 0.8342, 0.9992], ["Si", 0.0022, 0.0049, 0.0023], ["Si", 0.1681, 0.3323, 0.9995], ["Si", 0.331, 0.6677, 0.9985], ["Si", 0.3424, 0.1736, 0.9965], ["Si", 0.5013, 0.5067, 0.0004], ["Si", 0.6712, 0.8399, 0.001], ["Si", 0.5024, 0.0027, 0.9988], ["Si", 0.6689, 0.3359, 0.999], ["Si", 0.8342, 0.6745, 0.9995], ["Si", 0.8363, 0.1689, 0.0022], ["C", 0.1669, 0.6687, 0.0147], ["C", 0.335, 0.0027, 0.0119], ["C", 0.1732, 0.1686, 0.0135], ["C", 0.3323, 0.5018, 0.0133], ["C", 0.5005, 0.8345, 0.0129], ["C", 0.5033, 0.3384, 0.0133], ["C", 0.6692, 0.6723, 0.0145], ["C", 0.8353, 0.0032, 0.0161], ["C", 0.6684, 0.1693, 0.014], ["C", 0.8342, 0.5048, 0.0129], ["C", 0.0011, 0.8365, 0.0138], ["C", 0.002, 0.3333, 0.0152], ["Si", 0.1672, 0.6673, 0.0564], ["Si", 0.3336, 0.0007, 0.0553], ["Si", 0.1689, 0.1672, 0.056], ["Si", 0.3326, 0.5002, 0.0558], ["Si", 0.4997, 0.8331, 0.0558], ["Si", 0.5001, 0.3337, 0.0557], ["Si", 0.6672, 0.6677, 0.0565], ["Si", 0.8333, 0.0003, 0.0573], ["Si", 0.6666, 0.167, 0.0563], ["Si", 0.8328, 0.5011, 0.056], ["Si", 0.0001, 0.8334, 0.0563], ["Si", 0.0005, 0.333, 0.0569], ["C", 0.1667, 0.5, 0.0704], ["C", 0.3333, 0.8333, 0.0704], ["C", 0.1667, 1.0, 0.0704], ["C", 0.3333, 0.3333, 0.0704], ["C", 0.5, 0.6667, 0.0704], ["C", 0.5, 0.1667, 0.0704], ["C", 0.6667, 0.5, 0.0704], ["C", 0.8333, 0.8333, 0.0704], ["C", 0.6667, 1.0, 0.0704], ["C", 0.8333, 0.3333, 0.0704], ["C", 0.0, 0.6667, 0.0704], ["C", 0.0, 0.1667, 0.0704], ["Si", 0.1667, 0.5, 0.1128], ["Si", 0.3333, 0.8333, 0.1128], ["Si", 0.1667, 1.0, 0.1128], ["Si", 0.3333, 0.3333, 0.1128], ["Si", 0.5, 0.6667, 0.1128], ["Si", 0.5, 0.1667, 0.1128], ["Si", 0.6667, 0.5, 0.1128], ["Si", 0.8333, 0.8333, 0.1128], ["Si", 0.6667, 1.0, 0.1128], ["Si", 0.8333, 0.3333, 0.1128], ["Si", 0.0, 0.6667, 0.1128], ["Si", 0.0, 0.1667, 0.1128], ["C", 0.1667, 0.6667, 0.1269], ["C", 0.3333, 0.0, 0.1269], ["C", 0.1667, 0.1667, 0.1269], ["C", 0.3333, 0.5, 0.1269], ["C", 0.5, 0.8333, 0.1269], ["C", 0.5, 0.3333, 0.1269], ["C", 0.6667, 0.6667, 0.1269], ["C", 0.8333, 0.0, 0.1269], ["C", 0.6667, 0.1667, 0.1269], ["C", 0.8333, 0.5, 0.1269], ["C", 0.0, 0.8333, 0.1269], ["C", 0.0, 0.3333, 0.1269], ["Si", 0.1667, 0.6667, 0.1692], ["Si", 0.3333, 0.0, 0.1692], ["Si", 0.1667, 0.1667, 0.1692], ["Si", 0.3333, 0.5, 0.1692], ["Si", 0.5, 0.8333, 0.1692], ["Si", 0.5, 0.3333, 0.1692], ["Si", 0.6667, 0.6667, 0.1692], ["Si", 0.8333, 0.0, 0.1692], ["Si", 0.6667, 0.1667, 0.1692], ["Si", 0.8333, 0.5, 0.1692], ["Si", 0.0, 0.8333, 0.1692], ["Si", 0.0, 0.3333, 0.1692], ["C", 1.0, 0.5, 0.1832], ["C", 0.1667, 0.8333, 0.1832], ["C", 0.0, 0.0, 0.1832], ["C", 0.1667, 0.3333, 0.1832], ["C", 0.3333, 0.6667, 0.1832], ["C", 0.3333, 0.1667, 0.1832], ["C", 0.5, 0.5, 0.1832], ["C", 0.6667, 0.8333, 0.1832], ["C", 0.5, 1.0, 0.1832], ["C", 0.6667, 0.3333, 0.1832], ["C", 0.8333, 0.6667, 0.1832], ["C", 0.8333, 0.1667, 0.1832], ["Si", 1.0, 0.5, 0.2256], ["Si", 0.1667, 0.8333, 0.2256], ["Si", 0.0, 0.0, 0.2256], ["Si", 0.1667, 0.3333, 0.2256], ["Si", 0.3333, 0.6667, 0.2256], ["Si", 0.3333, 0.1667, 0.2256], ["Si", 0.5, 0.5, 0.2256], ["Si", 0.6667, 0.8333, 0.2256], ["Si", 0.5, 1.0, 0.2256], ["Si", 0.6667, 0.3333, 0.2256], ["Si", 0.8333, 0.6667, 0.2256], ["Si", 0.8333, 0.1667, 0.2256], ["C", 0.1667, 0.6667, 0.2397], ["C", 0.3333, 0.0, 0.2397], ["C", 0.1667, 0.1667, 0.2397], ["C", 0.3333, 0.5, 0.2397], ["C", 0.5, 0.8333, 0.2397], ["C", 0.5, 0.3333, 0.2397], ["C", 0.6667, 0.6667, 0.2397], ["C", 0.8333, 0.0, 0.2397], ["C", 0.6667, 0.1667, 0.2397], ["C", 0.8333, 0.5, 0.2397], ["C", 0.0, 0.8333, 0.2397], ["C", 0.0, 0.3333, 0.2397], ["H", 0.1667, 0.6667, 0.2637], ["H", 0.3333, 0.0, 0.2637], ["H", 0.1667, 0.1667, 0.2637], ["H", 0.3333, 0.5, 0.2637], ["H", 0.5, 0.8333, 0.2637], ["H", 0.5, 0.3333, 0.2637], ["H", 0.6667, 0.6667, 0.2637], ["H", 0.8333, 0.0, 0.2637], ["H", 0.6667, 0.1667, 0.2637], ["H", 0.8333, 0.5, 0.2637], ["H", 0.0, 0.8333, 0.2637], ["H", 0.0, 0.3333, 0.2637], ["O", 0.4885, 0.6459, 0.7975], ["Al", 0.0928, 0.3986, 0.7294], ["O", 0.7769, 0.4396, 0.858], ["O", 0.1969, 0.3263, 0.7399], ["O", 0.7259, 0.3746, 0.739], ["O", 0.3706, 0.1894, 0.96], ["Be", 0.5119, 0.7894, 0.7866], ["Al", 0.1824, 0.8576, 0.8761], ["Al", 0.7317, 0.2933, 0.8343], ["O", 0.9732, 0.3188, 0.698], ["Al", 0.4865, 0.9188, 0.7499], ["Al", 0.6265, 0.4223, 0.8814], ["Be", 0.2464, 0.0851, 0.7832], ["O", 0.6373, 0.3067, 0.6504], ["O", 0.5604, 0.428, 0.7979], ["Al", 0.0856, 0.9645, 0.7338], ["Al", 0.6745, 0.0154, 0.9472], ["Be", 0.98, 0.425, 0.9342], ["O", 0.4619, 0.3712, 0.8604], ["Be", 0.4025, 0.1253, 0.7278], ["Al", 0.8563, 0.6335, 0.8498], ["Al", 0.6223, 0.6091, 0.7152], ["Al", 0.8309, 0.0161, 0.7667], ["O", 0.1289, 0.0618, 0.6991], ["O", 0.3976, 0.2689, 0.7061], ["Be", 0.6694, 0.1804, 0.6608], ["Al", 0.1536, 0.6646, 0.9485], ["O", 0.3534, 0.6531, 0.6505], ["O", 0.385, 0.83, 0.7816], ["O", 0.7475, 0.8857, 0.86], ["O", 0.6942, 0.8682, 0.9634], ["O", 0.5937, 0.4488, 0.9185], ["O", 0.6717, 0.3331, 0.9625], ["O", 0.258, 0.7566, 0.8905], ["Be", 0.6737, 0.732, 0.8812], ["O", 0.2072, 0.5503, 0.7038], ["O", 0.6023, 0.5572, 0.7522], ["Al", 0.9969, 0.7725, 0.7848], ["O", 0.3472, 0.1899, 0.6524], ["Al", 0.0058, 0.1769, 0.9436], ["O", 0.8399, 0.1569, 0.9646], ["O", 0.7925, 0.1714, 0.8458], ["O", 0.3355, 0.717, 0.833], ["O", 0.7242, 0.0324, 0.9109], ["Al", 0.4506, 0.0855, 0.871], ["Al", 0.479, 0.9789, 0.6888], ["O", 0.0328, 0.4966, 0.7522], ["Be", 0.089, 0.3557, 0.8921], ["Al", 0.2575, 0.8058, 0.811], ["O", 0.5509, 0.2223, 0.8981], ["Be", 0.0234, 0.0796, 0.6795], ["O", 0.0873, 0.8061, 0.7445], ["Al", 0.1056, 0.4463, 0.6724], ["O", 0.0662, 0.0134, 0.8506], ["O", 0.0096, 0.4945, 0.9661], ["Be", 0.536, 0.5475, 0.7826], ["O", 0.0184, 0.5172, 0.6496], ["O", 0.9729, 0.9768, 0.6505], ["O", 0.1485, 0.813, 0.9628], ["O", 0.5187, 0.9576, 0.8692], ["O", 0.6323, 0.8957, 0.7652], ["Be", 0.3724, 0.6028, 0.8211], ["Al", 0.8053, 0.872, 0.6737], ["O", 0.5234, 0.0147, 0.6506], ["O", 0.0139, 0.3566, 0.8129], ["O", 0.2819, 0.9359, 0.8421], ["O", 0.6701, 0.1356, 0.696], ["O", 0.1618, 0.9286, 0.7965], ["Al", 0.7088, 0.0226, 0.8732], ["O", 0.8548, 0.6631, 0.6501], ["O", 0.4639, 0.6407, 0.878], ["O", 0.9477, 0.95, 0.7572], ["Al", 0.9751, 0.4743, 0.7904], ["Be", 0.2787, 0.2562, 0.7299], ["O", 0.7055, 0.6164, 0.8681], ["Be", 0.4853, 0.6341, 0.6628], ["O", 0.3099, 0.6697, 0.9623], ["Al", 0.9766, 0.6179, 0.7347], ["O", 0.2623, 0.0384, 0.8898], ["Al", 0.133, 0.1025, 0.8872], ["O", 0.1518, 0.3103, 0.9637], ["Al", 0.8877, 0.9227, 0.8336], ["Al", 0.4016, 0.7647, 0.8704], ["O", 0.1986, 0.2963, 0.8858], ["Al", 0.8583, 0.8769, 0.9404], ["Be", 0.8478, 0.1702, 0.6856], ["O", 0.1496, 0.808, 0.6511], ["O", 0.4387, 0.8356, 0.7139], ["Be", 0.1302, 0.4314, 0.8378], ["O", 0.3534, 0.0261, 0.6989], ["O", 0.1482, 0.332, 0.6511], ["O", 0.524, 0.0111, 0.9623], ["O", 0.8855, 0.7628, 0.8192], ["O", 0.9933, 0.0391, 0.9139], ["O", 0.651, 0.802, 0.6505], ["O", 0.0442, 0.5694, 0.9173], ["Al", 0.7106, 0.2105, 0.7347], ["O", 0.52, 0.0951, 0.7455], ["O", 0.7856, 0.3797, 0.7989], ["Be", 0.8085, 0.6172, 0.6846], ["O", 0.7246, 0.7528, 0.9153], ["Be", 0.9027, 0.1916, 0.8198], ["O", 0.9906, 0.3025, 0.9185], ["O", 0.8802, 0.046, 0.8069], ["O", 0.0759, 0.6595, 0.8036], ["O", 0.2662, 0.1128, 0.7493], ["Be", 0.0176, 0.6671, 0.6642], ["Al", 0.6537, 0.6028, 0.9403], ["O", 0.4872, 0.6311, 0.698], ["O", 0.7917, 0.752, 0.7011], ["Be", 0.2868, 0.114, 0.6849], ["Be", 0.3678, 0.6685, 0.7044], ["O", 0.8676, 0.6135, 0.7666], ["O", 0.0206, 0.7018, 0.8687], ["O", 0.4917, 0.4929, 0.649], ["O", 0.6525, 0.492, 0.6926], ["O", 0.9863, 0.0095, 0.9656], ["O", 0.8227, 0.6992, 0.9618], ["O", 0.8323, 0.1691, 0.7522], ["O", 0.9514, 0.6196, 0.6966], ["O", 0.8703, 0.0402, 0.6915], ["Be", 0.0936, 0.6031, 0.8849], ["Al", 0.5275, 0.2716, 0.9371], ["Be", 0.1939, 0.0174, 0.8283], ["Al", 0.4587, 0.2997, 0.8248], ["O", 0.5112, 0.5307, 0.9646], ["Al", 0.6972, 0.4551, 0.7697], ["Al", 0.3556, 0.4496, 0.8689], ["O", 0.8143, 0.1853, 0.6496], ["O", 0.1032, 0.4715, 0.8692], ["Al", 0.5099, 0.3567, 0.6722], ["O", 0.2907, 0.1723, 0.8121], ["O", 0.5394, 0.1958, 0.8373], ["O", 0.2831, 0.4505, 0.8332]]}, "definitions": "The barrier for holes is the channel's valence edge less the insulator's, and that for electrons is the insulator's conduction edge less the channel's. By our own rule, the glass's valence edge passes over one filled level for every 20 anions, which in oxides usually puts it 0.2 to 0.7 eV under the highest, and with nitrogen can put it further. Its conduction edge passes over up to as many empty levels that are spread over fewer than ten atoms.", "run_times": ["r²SCAN and HSE06 on the channel's crystal (8 atoms): 8 s on 16 vCPUs (Intel Xeon).", "melt, quench and vibrations of the glass with PET-MAD, 6 runs (131 atoms): 3,506 to 3,653 s each on 4 vCPUs (AMD EPYC).", "r²SCAN relaxation of the glass in the DFT code, 6 runs (131 atoms): 141 to 347 s each on 16 vCPUs (AMD EPYC, Intel Xeon).", "levels of the glass in the DFT code, once with HSE06 and twice with dielectric-dependent PBE0, 6 runs (131 atoms): 194 to 247 s each on 16 vCPUs (AMD EPYC, Intel Xeon).", "melt and quench of the insulator on the channel with PET-MAD, 10 runs (302 atoms): 880 to 2,530 s each on 16 vCPUs (AMD EPYC, Intel Xeon).", "r²SCAN relaxation of the stack in the DFT code, 10 runs (398 atoms): 113 to 286 s each on 16 vCPUs (AMD EPYC, Intel Xeon)."]}